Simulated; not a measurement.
{"formula": "Ti4CBi2", "space_group": "Pbam", "property": "Bader charges", "method": {"name": "r²SCAN, with Bader's analysis of the density", "program": "our DFT code", "known_error": "In our tests on over 100 crystals, our DFT code's and VASP's mean charges of an element differed by 0.01 e in the median, and by about 0.3 e at most, in perchlorates, where our DFT code's match a calculation with all the electrons."}, "notes": ["A Bader charge is not an oxidation state: in a salt it's usually smaller, and in an alloy it also counts how the atoms share the space.", "Our own script averages the atoms' charges, and gives any maximum of the density on a bond between two like atoms of a non-metal or metalloid to those atoms.", "Electrons between the atoms, as in an electride, count as an atom's unless the density has a maximum there.", "The values leave out spin–orbit coupling."], "caution": "The crystal's structure or ground state is in some doubt; see the notes after the results.", "values": {"mean_charges_e": {"Ti": 1.24, "C": -2.34, "Bi": -1.32}, "mean_basin_volumes_Å3": {"Ti": 12.1, "C": 16.0, "Bi": 32.7}}, "structure": {"cell": {"a": 7.082, "b": 10.497, "c": 3.488}, "sites": [["Ti", "4g", 0.1218, 0.1749, 0], ["Ti", "4h", 0.1665, 0.9387, 0.5], ["C", "2a", 0, 0, 0], ["Bi", "4h", 0.0623, 0.6545, 0.5]], "relaxed_in": "r²SCAN", "starting_structure": "a calculated one from the Alexandria database"}, "ground_state": {"method": "r²SCAN", "program": "our DFT code", "energy_above_hull_meV_per_atom": 69, "magnetic_order": "ferromagnetic", "kind_of_order_is_decided_in_this_method": false}, "notes_on_the_results": {"notes": ["The remaining notes are on the crystal's structure and ground state.", "The magnetic order is undecided, since the lowest states are too close to rank with confidence. DFT often gives a metal weak moments that the real one lacks, so this one's may not be real."]}, "run_times": {"this_property": ["Our DFT code, r²SCAN single point with Bader charges (14 atoms, 336 k-points, spin-polarised): 51 s on 16 vCPUs (Intel Xeon)."]}}